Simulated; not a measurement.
{"film": "amorphous InGaZnO₄", "defect": "one H in an oxygen vacancy", "method": "Plane-wave PAW DFT in VASP 6.6.1, with the potentials In_d, Ga_d_GW, Zn, O and H, at 450 eV, in a periodic amorphous cell of about 72 metal atoms, made self-consistent at the one k-point (¼, ¼, ¼). Each run begins with a rough one in PBEsol, which in a charged cell gives a BRMIX warning, as it starts from neutral atoms. Every run is a single point at a structure that r²SCAN relaxed in our DFT code, in a cell that a learned potential had quenched. A defect's structure is a minimum from a search about one site. It needn't be the lowest there, nor its charge the stable one. The cell has one defect for about 100 O, and a uniform background cancels any charge. Its O are matched to the perfect film's by the least movement, which also names any vacant site, and a distance from the defect is from the nearest of that site and its H. r²SCAN and LAK are meta-GGAs, and HSE06 is a screened hybrid. A shift is a core electron's binding energy, as XPS sees it, less its element's mean in the perfect cell. An initial-state shift has no hole, and is that of the depth of r²SCAN's 1s level, for the metals too. A shift with the hole comes from the cost in total energy of taking an electron from one atom's O 1s, In 3d, Ga 2p or Zn 2p shell and out of the cell, while the valence electrons relax, without spin, and the atoms and the other core electrons are held. That cost less the 1s level's depth is set against its mean over eight O, or two atoms of that metal, drawn at random from the perfect cell, and the difference is added to the initial-state shift. A defect's cell is aligned with the perfect one on the levels of the half of the atoms that lie furthest from the defect. The atoms described are any hydroxyl's O, the nearest metal to any H on metal and, where electrons are trapped, the nearby metal or pair of metals whose spheres gain most s electrons in r²SCAN. Beside an H, those must also match the metals that hold the electrons in our DFT code. If that leaves no O or no metal, the most changed one is added, which is that within 4 Å whose 1s level the defect moves most, up or down. In, Ga and Zn count as bonded to O within 2.65, 2.35 and 2.5 Å, and to H within 2.45, 2.2 and 2.25, and H to O within 1.3.", "film's_making": "The film is modelled by 8 cubic, periodic and stoichiometric cells of 168 atoms, with no surface and no hydrogen of their own. A learned potential cooled each from a melt, at 10 K/ps from 1,900 to 700 K, at no pressure. r²SCAN relaxed the cells to zero pressure, though a cube keeps a shear stress of about 1 GPa, and aged them: it put a vacancy (neutral, and +2) or a proton at each O, or a hydride beside each metal atom, relaxed, undid that and relaxed again, and kept any form that was over 0.04 eV lower with no O–O or metal–metal bond. A wider search can still find lower ones. A sputtered or ALD film isn't made so, and its structure may differ.", "known_errors": "An initial-state shift can have the wrong sign beside a defect: in our first 450 or so defects, r²SCAN's hole added 0.4 to 1.0 eV at a hydroxyl, and took 0.3 to 1.0 eV from a metal with trapped electrons, 0.2 ± 0.1 from a hydride's metal and 0.1 ± 0.2 from an O beside a vacancy. Beside a charged defect that was alone, with no free carriers, the shifts would be roughly 0.2 eV higher for each positive charge and lower for each negative one, which can be 100% of them, and that isn't added. The few drawn atoms leave the zero of the shifts with a hole unsure by about 0.04 eV, or 8% of a shift of 0.5 eV. In five defects' cells, a cutoff of 600 eV or four k-points moved r²SCAN's shifts by at most 0.01 eV, or 2% of their mean size. Between gases, such shifts were within about 5% of those of PySCF with all electrons, though each metal had only two or three gases. No larger cell was tried, and no second code has repeated a film.", "lab_check": "Against hydroxyls' measured O 1s shifts in eight crystalline hydroxides and oxyhydroxides, r²SCAN's were 14% (0.16 eV) off on average, mostly too small, which passes our bar of 25%. LAK's and HSE06's were 12% off. In amorphous InGaZnO₄, ZnGa₂O₄ and ZnAl₂O₄, seven separations of O 1s from a metal's line, less the same in that metal's own oxide, were 92% (0.23 eV) off in r²SCAN, which misses that bar, though the sources themselves scatter by 0.1 to 0.3 eV. The shifts of metal–metal bonds in GaSe and InSe had the right sign and were 33% too small, but are too few for a test. No shift at a vacancy or a hydride was checked.", "series": "XPS shifts: single H atoms in oxygen vacancies in amorphous InGaZnO₄", "cell": {"name": "cell 1, site 157, from a later search", "atoms_with_no_defect": "In24 Ga24 Zn24 O96", "side_Å": 12.93, "film's_density_g/cm³": 5.84}, "charge": "−1", "hydrogen_is": "H on metal", "metals_about_the_vacant_site_in_the_perfect_film": "GaZn2", "atoms_within_4_Å_of_the_defect_or_described_below,_by_their_numbers_in_this_cell,_xyz_in_Å": "the vacant site: -1.46 0.73 -1.51; H 167: 0.00 0.00 0.00; Zn 64: 0.09 0.04 -1.61; Zn 62: -1.63 2.23 -0.88; Ga 47: -1.98 1.11 -3.08; Zn 54: -0.27 1.02 1.70; O 148: -0.15 -0.89 2.30; Zn 58: -3.22 -0.06 0.38; O 138: -2.16 1.47 1.00; O 91: -4.09 0.09 -1.31; O 123: -2.28 -0.55 -3.85; O 146: 1.36 1.43 -2.05; O 124: 0.61 2.63 1.16; Zn 60: 1.78 2.35 -0.34; O 136: 2.58 -1.47 0.80; O 87: -0.88 2.12 -4.21; O 139: -3.43 3.11 -1.08; O 106: -0.40 3.69 -1.40; O 99: -2.55 -1.89 0.46; O 82: -0.07 -3.10 -0.86; Ga 44: 1.66 -1.37 2.41; Zn 67: 1.67 -2.76 -0.16; O 107: -3.74 1.78 -3.56; O 95: 0.58 -1.45 -2.86; Ga 26: -1.65 -1.94 2.04; Zn 48: 0.50 2.86 -3.04; Ga 34: -4.53 1.82 -1.91; In 5: -3.79 -1.51 -2.62; O 145: 3.50 1.22 -0.47; O 100: 2.52 0.19 2.85; Ga 38: -0.55 -2.90 -2.65; Zn 49: 3.14 0.62 -2.33", "about_this_form": ["In r²SCAN this form's highest filled level lies over the conduction edge or within 0.3 eV of it, so in a larger cell the band may take its electrons.", "Its H is bonded as at charge +1, and metals nearby trap the two further electrons. Except in Ga-rich films with no In, such forms nearly always lie over their site's form at +1 in HSE06, even with the Fermi level at the conduction edge."], "atoms": [{"line": "O 1s of atom 95", "is": "the most changed O within 4 Å", "neighbours_(and_how_many_O_each_metal_has)": "Ga at 1.85 Å (4 O), Zn at 2.01 Å (2 O), In at 2.11 Å (5 O)", "from_the_defect_Å": 3.26, "in_the_perfect_film": "Ga at 1.90 Å (4 O), Zn at 1.93 Å (3 O), Zn at 2.14 Å (4 O), In at 2.19 Å (5 O)", "moved_from_there_Å": 0.35, "initial-state_shift_in_r²SCAN_eV": -0.02, "of_which_the_change_from_the_perfect_film_eV": -0.91, "shift_with_the_hole_eV": {"r²SCAN": -0.1, "LAK": -0.1, "HSE06": -0.09}}, {"line": "Zn 2p of atom 64", "is": "the nearest metal to an H on metal", "neighbours": "O at 1.94 and 2.01 Å; H at 1.61 Å; nearest metal Ga at 2.76 Å", "from_the_defect_Å": 1.61, "in_the_perfect_film": "O at 1.89, 1.89 and 1.93 Å; nearest metal Ga at 2.88 Å", "moved_from_there_Å": 0.43, "initial-state_shift_in_r²SCAN_eV": 0.76, "of_which_the_change_from_the_perfect_film_eV": -0.06, "shift_with_the_hole_eV": {"r²SCAN": -0.02, "LAK": -0.1, "HSE06": -0.08}}, {"line": "Ga 2p of atom 47", "is": "a metal with a share of the trapped electrons", "neighbours": "O at 1.85, 1.88 and 1.95 Å; nearest metal Zn at 2.50 Å", "from_the_defect_Å": 1.69, "in_the_perfect_film": "O at 1.83, 1.83, 1.85 and 1.86 Å; nearest metal Ga at 2.83 Å", "moved_from_there_Å": 0.22, "s_electrons_gained_in_r²SCAN": 0.1, "initial-state_shift_in_r²SCAN_eV": -0.35, "of_which_the_change_from_the_perfect_film_eV": -0.21, "shift_with_the_hole_eV": {"r²SCAN": -0.81, "LAK": -0.84, "HSE06": -0.85}}, {"line": "Zn 2p of atom 62", "is": "a metal with a share of the trapped electrons", "neighbours": "O at 1.98, 2.01 and 2.10 Å; nearest metal Ga at 2.50 Å", "from_the_defect_Å": 1.64, "in_the_perfect_film": "O at 1.94, 2.00, 2.05, 2.06 and 2.33 Å; nearest metal Zn at 2.98 Å", "moved_from_there_Å": 0.46, "s_electrons_gained_in_r²SCAN": 0.07, "initial-state_shift_in_r²SCAN_eV": 0.68, "of_which_the_change_from_the_perfect_film_eV": 0.81, "shift_with_the_hole_eV": {"r²SCAN": 0.09, "LAK": 0.08, "HSE06": 0.02}}], "other_atoms_within_4_Å": {"columns": "the atom (and its neighbours), its distance from the defect in Å, its initial-state shift in r²SCAN, and the change in that from the perfect film, in eV", "rows": ["Zn 54 (4 O and 1 H, was 4 O) 2.00 0.33 0.07", "O 148 (InGa2Zn, was Ga2Zn) 2.47 0.56 0.35", "Zn 58 (4 O) 2.71 0.18 0.25", "O 138 (InZn3) 2.71 0.55 0.22", "O 91 (InGaZn) 2.72 -0.11 0.13", "O 123 (InGaZn) 2.79 -0.47 -0.20", "O 146 (Zn4) 2.85 -0.57 -0.33", "O 124 (InZn2, was InZn3) 2.93 -0.27 -0.48", "Zn 60 (4 O) 2.97 -0.26 -0.27", "O 136 (InGaZn) 3.07 -0.42 0.31", "O 87 (Ga2Zn) 3.09 -0.08 -0.46", "O 139 (Ga2Zn) 3.12 -0.05 0.06", "O 106 (GaZn2) 3.14 -0.29 0.12", "O 99 (Ga2Zn) 3.20 0.34 0.23", "O 82 (InGaZn) 3.22 -0.48 -0.29", "Ga 44 (4 O, was 5 O) 3.23 -0.18 0.26", "Zn 67 (4 O) 3.23 0.11 0.05", "O 107 (Ga2Zn) 3.25 -0.34 -0.37", "Ga 26 (4 O) 3.27 0.36 0.21", "Zn 48 (4 O) 3.27 -0.52 -0.13", "Ga 34 (4 O) 3.28 -0.22 -0.04", "In 5 (5 O) 3.42 -0.15 -0.07", "O 145 (In2Zn2) 3.74 -0.46 -0.07", "O 100 (In2Ga) 3.81 -0.35 0.24", "Ga 38 (4 O) 3.91 -0.24 -0.28", "Zn 49 (4 O) 3.96 -0.48 -0.12"]}, "initial-state_shifts_in_r²SCAN_of_the_cell's_95_O": {"mean_change_from_the_perfect_film_of_the_16_within_4_Å_eV": -0.09, "greatest_eV": {"here": 0.77, "at_the_same_sites_in_the_perfect_film": 0.9}, "number_over_+0.8_eV": {"here": 0, "at_the_same_sites_in_the_perfect_film": 1}}, "rough_addition_to_the_shifts_beside_the_defect_if_it_were_alone,_with_no_background_or_free_carriers,_as_a_point_charge_in_the_film's_calculated_static_permittivity_eV": -0.2, "mean_seconds_for_one_hole_on_16_vCPUs,_with_the_last_two_starting_from_r²SCAN's_orbitals": {"the start in PBEsol": 223, "r²SCAN": 368, "LAK": 384, "HSE06": 2206}, "run_times": ["r²SCAN ground state, with core levels and field gradients, in VASP, 2 runs (168 atoms): 551 to 577 s each on 16 vCPUs (AMD EPYC).", "single points with a core hole in r²SCAN, then LAK, then HSE06, in VASP, 4 runs (168 atoms): 2,641 to 3,914 s each on 16 vCPUs (AMD EPYC, Intel Xeon).", "LAK ground state, with core levels and field gradients, in VASP (168 atoms): 694 s on 16 vCPUs (Intel Xeon).", "HSE06 ground state, with core levels and field gradients, in VASP (168 atoms): 2,312 s on 16 vCPUs (AMD EPYC)."]}